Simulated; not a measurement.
{"formula": "KLiSeF6", "space_group": "P312", "property": "band gap", "method": {"name": "HSE06, without phonons or spin–orbit coupling, but for the values that name the coupling", "program": "dft"}, "notes": ["HSE06's band edges were sought on its k-mesh, at points where the ground state's bands lie at or near their edges, and where its own levels pointed to a narrower gap. So a place that symmetry doesn't fix is usually taken from those bands, and is only rough.", "Coordinates of k are in the reciprocal axes of the conventional cell."], "values": {"band_gap_eV": 5.68, "gap_type": "indirect", "valence_top_at": "near k = (0.62, −0.31, 0.27)", "conduction_bottom_at": "A", "least_direct_gap_eV": 5.81, "least_direct_gap_at": "A", "band_gap_with_spin_orbit_eV": 5.63}, "structure": {"cell": {"a": 5.268, "c": 5.76}, "sites": [["K", "1a", 0, 0, 0], ["Li", "1d", "1/3", "2/3", 0.5], ["Se", "1f", "2/3", "1/3", 0.5], ["F", "6l", 0.3797, 0.0125, 0.6906]], "relaxed_in": "r²SCAN", "starting_structure": "a calculated one from the Alexandria database"}, "ground_state": {"method": "r²SCAN", "program": "dft", "energy_above_hull_meV_per_atom": 90, "band_gap_eV": 4.7, "magnetic_order": "none"}, "notes_on_the_results": {"notes": ["The gap with spin–orbit coupling is HSE06's, less the 0.05 eV that the coupling takes from the gap in r²SCAN on this structure."], "on_the_method": {"known_error": "In our tests on ten ionic halides to which it gave 4 to 6 eV, HSE06 was 1.1 to 2.6 eV narrower than the measured band gap."}}, "run_times": {"this_property": ["HSE06 single point with band energies (9 atoms, 4×4×4 k-mesh, bands at 2 k-points): 17 s on 16 vCPUs (Intel Xeon).", "r²SCAN+SOC single point with band energies (9 atoms, 81 k-points, with a search for the band edges over many further k-points): 12 s on 16 vCPUs (Intel Xeon).", "Together these used 7.7 vCPU-minutes.", "Of these, the runs added for a study of the band edges with spin–orbit coupling (methods run: r²SCAN+SOC) used 3.2 vCPU-minutes.", "A calculation may also rest on runs that weren't added for it."]}}